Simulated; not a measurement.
{"formula": "TbTiGe", "space_group": "P4/nmm", "property": "plasma frequency and Fermi velocity", "method": {"name": "r²SCAN", "program": "Our DFT code and BoltzTraP2 26.3.1", "known_error": "In our tests on 28 metals, its plasma frequencies missed the measured ones by 13% in the median and were mostly too high, most of all in the magnets Fe and FeSn, at 1.7 and 2.6 times the measured."}, "notes": ["BoltzTraP2 interpolated the bands from 400 irreducible k-points. The sums over the Fermi surface are at 300 K, without spin–orbit coupling. The plasma frequency is Drude's, unscreened. All electrons are taken to have one mean free path λ, which isn't calculated. Correlations that make electrons heavier are left out.", "These are the figures of the magnetic order that is given, and can change much with that order.", "The remaining notes are on the crystal's structure and ground state.", "Tb is calculated as trivalent, with its 4f electrons held in the core, so their moment and levels are left out. Its PAW file is pslibrary's, regenerated with an added f projector that was set by agreement with VASP.", "r²SCAN can give a metal moments that are too large, or that the real one lacks, and can choose the wrong order."], "structure": {"origin_choice": 2, "cell": {"a": 4.044, "c": 7.764}, "sites": [["Tb", "2c", 0.25, 0.25, 0.3484], ["Ti", "2a", 0.75, 0.25, 0], ["Ge", "2c", 0.25, 0.25, 0.7601]], "relaxed_in": "r²SCAN", "starting_structure": "a measured one from the Crystallography Open Database"}, "values": {"plasma_frequency_eV": 2.81, "rms_fermi_velocity_1e5_m_per_s": 4.14, "resistivity_times_mean_free_path_1e-16_ohm_m2": 26.7, "lowest_plasma_frequency_eV": 1.79, "highest_plasma_frequency_eV": 3.19, "resistivity_times_mean_free_path_along_best_axis_1e-16_ohm_m2": 20.9, "resistivity_times_mean_free_path_along_worst_axis_1e-16_ohm_m2": 58.8, "spin_polarisation_of_current_percent": -15}, "ground_state": {"method": "r²SCAN", "program": "our DFT code", "energy_above_hull_meV_per_atom": 0, "magnetic_order_without_4f_moments": "ferromagnetic"}, "notes_on_the_results": {"notes": ["The plasma frequency is 3.19 eV in the ab plane and 1.79 along c, with a root mean square of 2.81.", "The resistivity times λ is 20.9 × 10⁻¹⁶ Ω m² in the ab plane and 58.8 along c, with a harmonic mean of 26.7.", "The mean plasma frequency is 1.82 eV for the majority spin and 2.13 eV for the minority spin, which add in squares. In these sums the two spins have 0.13 and 0.24 states per eV and atom, with root-mean-square velocities of 4.53 and 3.91 × 10⁵ m/s. With one relaxation time, the current's spin polarisation is 15%, in favour of the minority spin."]}, "run_times": {"this_property": ["Our DFT code, r²SCAN single point with band energies, 5 runs (6 atoms, 784 k-points, spin-polarised): from 12 s (bands at 72 k-points) to 25 s (bands at 400 k-points) on 16 vCPUs (AMD EPYC), summing to 96 s.", "BoltzTraP2, band interpolation and Boltzmann transport, 3 runs (6 atoms, 10 bands): from 5 s (72 irreducible k-points) to 6 s (160 irreducible k-points) on 4 vCPUs (AMD EPYC), summing to 16 s.", "Together these used 27 vCPU-minutes."]}}